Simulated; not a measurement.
{"series": "Responses to fields and strains: GaN with 4 Sr on cation sites and 4 X on cation sites, in a cell of 48 formula units, stress-free", "what_changes": "the element X", "about": "These values are gathered from the members' own records, and the series may have further members that aren't given here. A pair of members is compared in the methods that have both. The methods disagree on it if two put it in opposite orders, each by more than any stated margin, and it's otherwise too close to tell if one is within that margin. Signs are counted likewise. A percentage is null where the mean size is within the margin. Agreement between methods doesn't show that they're right.", "quantities": [{"quantity": "the wurtzite phase's static permittivity along c", "methods_and_checks": ["DFT, for one domain at 0 K, from structures that the learned potential PET-MAD proposed. Each functional has its own relaxations. Against measurements, the static permittivity of stress-free cells in r²SCAN+rVV10 had errors of +0 to +1% (2 values) in GaN."], "members": [{"member": "Ti", "r²SCAN+rVV10": 13.18, "r²SCAN": 13.36, "PBEsol": 14.12, "LDA": 13.56, "HSE06": 12.93}, {"member": "Zr", "r²SCAN+rVV10": 12.87, "r²SCAN": 13.01, "PBEsol": 13.75, "LDA": 13.23, "HSE06": 12.57}, {"member": "Hf", "r²SCAN+rVV10": 12.52, "r²SCAN": 12.65, "PBEsol": 13.38, "LDA": 12.88, "HSE06": 12.23}, {"member": "Si", "r²SCAN+rVV10": 12.28, "r²SCAN": 12.22, "PBEsol": 12.94, "LDA": 12.44, "HSE06": 11.5}, {"member": "Ge", "note": "Its own record lists a doubt. The wurtzite phase's atoms moved further after its cell was relaxed, which leaves a stress of 0.3 GPa in LDA.", "r²SCAN+rVV10": 11.87, "r²SCAN": 11.89, "PBEsol": 13.04, "LDA": 13.49, "HSE06": 11.35}, {"member": "Sn", "r²SCAN+rVV10": 11.94, "r²SCAN": 12.06, "PBEsol": 12.81, "LDA": 12.26, "HSE06": 11.56}], "agreement": {"margin": 0.05, "all methods": {"on_each_member's_sign": {"agree": 6, "disagree": 0}, "on_each_pair's_order": {"agree": 10, "disagree": 5}}, "r²SCAN against r²SCAN+rVV10": {"on_each_member's_sign": {"agree": 6, "disagree": 0}, "on_each_pair's_order": {"agree": 15, "disagree": 0}, "mean_difference": 0.0883, "mean_absolute_difference_as_percent_of_the_mean_size": 0.9, "mean_absolute_difference_in_changes_between_members_as_percent_of_their_mean_size": 16.4}, "PBEsol against r²SCAN+rVV10": {"on_each_member's_sign": {"agree": 6, "disagree": 0}, "on_each_pair's_order": {"agree": 13, "disagree": 2}, "mean_difference": 0.897, "mean_absolute_difference_as_percent_of_the_mean_size": 7.2, "mean_absolute_difference_in_changes_between_members_as_percent_of_their_mean_size": 29.2}, "LDA against r²SCAN+rVV10": {"on_each_member's_sign": {"agree": 6, "disagree": 0}, "on_each_pair's_order": {"agree": 11, "disagree": 4}, "mean_difference": 0.533, "mean_absolute_difference_as_percent_of_the_mean_size": 4.3, "mean_absolute_difference_in_changes_between_members_as_percent_of_their_mean_size": 78.1}, "HSE06 against r²SCAN+rVV10": {"on_each_member's_sign": {"agree": 6, "disagree": 0}, "on_each_pair's_order": {"agree": 14, "disagree": 1}, "mean_difference": -0.42, "mean_absolute_difference_as_percent_of_the_mean_size": 3.4, "mean_absolute_difference_in_changes_between_members_as_percent_of_their_mean_size": 35.7}}}, {"quantity": "the wurtzite phase's e33, in C/m²", "methods_and_checks": ["DFT, for one domain at 0 K, from structures that the learned potential PET-MAD proposed. Each functional has its own relaxations. This quantity wasn't checked against measurements in GaN."], "members": [{"member": "Ti", "r²SCAN+rVV10": 0.84, "r²SCAN": 0.78, "PBEsol": 0.84, "LDA": 0.91, "HSE06": 0.82}, {"member": "Zr", "r²SCAN+rVV10": 0.92, "r²SCAN": 0.86, "PBEsol": 0.92, "LDA": 0.98, "HSE06": 0.9}, {"member": "Hf", "r²SCAN+rVV10": 0.92, "r²SCAN": 0.85, "PBEsol": 0.91, "LDA": 0.97, "HSE06": 0.9}, {"member": "Si", "r²SCAN+rVV10": 1.01, "r²SCAN": 0.88, "PBEsol": 0.95, "LDA": 1.02, "HSE06": 0.8}, {"member": "Ge", "note": "Its own record lists a doubt. The wurtzite phase's atoms moved further after its cell was relaxed, which leaves a stress of 0.3 GPa in LDA.", "r²SCAN+rVV10": 0.8, "r²SCAN": 0.71, "PBEsol": 0.89, "LDA": 1.09, "HSE06": 0.73}, {"member": "Sn", "r²SCAN+rVV10": 0.79, "r²SCAN": 0.72, "PBEsol": 0.76, "LDA": 0.83, "HSE06": 0.76}], "agreement": {"margin": 0.015, "all methods": {"on_each_member's_sign": {"agree": 6, "disagree": 0}, "on_each_pair's_order": {"agree": 6, "disagree": 8, "too_close_to_tell": 1}}, "r²SCAN against r²SCAN+rVV10": {"on_each_member's_sign": {"agree": 6, "disagree": 0}, "on_each_pair's_order": {"agree": 13, "disagree": 0, "too_close_to_tell": 2}, "mean_difference": -0.08, "mean_absolute_difference_as_percent_of_the_mean_size": 9.1, "mean_absolute_difference_in_changes_between_members_as_percent_of_their_mean_size": 28.6}, "PBEsol against r²SCAN+rVV10": {"on_each_member's_sign": {"agree": 6, "disagree": 0}, "on_each_pair's_order": {"agree": 12, "disagree": 1, "too_close_to_tell": 2}, "mean_difference": -0.00167, "mean_absolute_difference_as_percent_of_the_mean_size": 3.6, "mean_absolute_difference_in_changes_between_members_as_percent_of_their_mean_size": 55.2}, "LDA against r²SCAN+rVV10": {"on_each_member's_sign": {"agree": 6, "disagree": 0}, "on_each_pair's_order": {"agree": 9, "disagree": 4, "too_close_to_tell": 2}, "mean_difference": 0.0867, "mean_absolute_difference_as_percent_of_the_mean_size": 9.8, "mean_absolute_difference_in_changes_between_members_as_percent_of_their_mean_size": 97.4}, "HSE06 against r²SCAN+rVV10": {"on_each_member's_sign": {"agree": 6, "disagree": 0}, "on_each_pair's_order": {"agree": 10, "disagree": 3, "too_close_to_tell": 2}, "mean_difference": -0.0617, "mean_absolute_difference_as_percent_of_the_mean_size": 7.0, "mean_absolute_difference_in_changes_between_members_as_percent_of_their_mean_size": 72.1}}}, {"quantity": "the wurtzite phase's d33 with its plane clamped, in pm/V", "methods_and_checks": ["DFT, for one domain at 0 K, from structures that the learned potential PET-MAD proposed. Each functional has its own relaxations. This quantity wasn't checked against measurements in GaN."], "members": [{"member": "Ti", "r²SCAN+rVV10": 2.73, "r²SCAN": 2.57, "PBEsol": 2.91, "LDA": 2.93, "HSE06": 2.64}, {"member": "Zr", "r²SCAN+rVV10": 3.13, "r²SCAN": 2.94, "PBEsol": 3.3, "LDA": 3.32, "HSE06": 3.06}, {"member": "Hf", "r²SCAN+rVV10": 3.09, "r²SCAN": 2.9, "PBEsol": 3.25, "LDA": 3.25, "HSE06": 3.03}, {"member": "Si", "r²SCAN+rVV10": 3.13, "r²SCAN": 2.75, "PBEsol": 3.14, "LDA": 3.13, "HSE06": 2.44}, {"member": "Ge", "note": "Its own record lists a doubt. The wurtzite phase's atoms moved further after its cell was relaxed, which leaves a stress of 0.3 GPa in LDA.", "r²SCAN+rVV10": 2.46, "r²SCAN": 2.21, "PBEsol": 2.95, "LDA": 3.35, "HSE06": 2.23}, {"member": "Sn", "r²SCAN+rVV10": 2.5, "r²SCAN": 2.32, "PBEsol": 2.55, "LDA": 2.6, "HSE06": 2.41}], "agreement": {"margin": 0.05, "all methods": {"on_each_member's_sign": {"agree": 6, "disagree": 0}, "on_each_pair's_order": {"agree": 5, "disagree": 5, "too_close_to_tell": 5}}, "r²SCAN against r²SCAN+rVV10": {"on_each_member's_sign": {"agree": 6, "disagree": 0}, "on_each_pair's_order": {"agree": 11, "disagree": 0, "too_close_to_tell": 4}, "mean_difference": -0.225, "mean_absolute_difference_as_percent_of_the_mean_size": 7.9, "mean_absolute_difference_in_changes_between_members_as_percent_of_their_mean_size": 23.4}, "PBEsol against r²SCAN+rVV10": {"on_each_member's_sign": {"agree": 6, "disagree": 0}, "on_each_pair's_order": {"agree": 10, "disagree": 0, "too_close_to_tell": 5}, "mean_difference": 0.177, "mean_absolute_difference_as_percent_of_the_mean_size": 6.2, "mean_absolute_difference_in_changes_between_members_as_percent_of_their_mean_size": 50.0}, "LDA against r²SCAN+rVV10": {"on_each_member's_sign": {"agree": 6, "disagree": 0}, "on_each_pair's_order": {"agree": 7, "disagree": 3, "too_close_to_tell": 5}, "mean_difference": 0.257, "mean_absolute_difference_as_percent_of_the_mean_size": 9.0, "mean_absolute_difference_in_changes_between_members_as_percent_of_their_mean_size": 85.4}, "HSE06 against r²SCAN+rVV10": {"on_each_member's_sign": {"agree": 6, "disagree": 0}, "on_each_pair's_order": {"agree": 9, "disagree": 1, "too_close_to_tell": 5}, "mean_difference": -0.205, "mean_absolute_difference_as_percent_of_the_mean_size": 7.2, "mean_absolute_difference_in_changes_between_members_as_percent_of_their_mean_size": 64.8}}}, {"quantity": "the wurtzite phase's thickness coupling kt², in %", "methods_and_checks": ["DFT, for one domain at 0 K, from structures that the learned potential PET-MAD proposed. Each functional has its own relaxations. This quantity wasn't checked against measurements in GaN."], "members": [{"member": "Ti", "r²SCAN+rVV10": 1.9, "r²SCAN": 1.7, "PBEsol": 1.9, "LDA": 2.2, "HSE06": 1.8}, {"member": "Zr", "r²SCAN+rVV10": 2.5, "r²SCAN": 2.1, "PBEsol": 2.4, "LDA": 2.7, "HSE06": 2.4}, {"member": "Hf", "r²SCAN+rVV10": 2.5, "r²SCAN": 2.2, "PBEsol": 2.4, "LDA": 2.7, "HSE06": 2.5}, {"member": "Si", "r²SCAN+rVV10": 2.8, "r²SCAN": 2.2, "PBEsol": 2.5, "LDA": 2.8, "HSE06": 1.9}, {"member": "Ge", "note": "Its own record lists a doubt. The wurtzite phase's atoms moved further after its cell was relaxed, which leaves a stress of 0.3 GPa in LDA.", "r²SCAN+rVV10": 1.8, "r²SCAN": 1.5, "PBEsol": 2.2, "LDA": 3.0, "HSE06": 1.6}, {"member": "Sn", "r²SCAN+rVV10": 1.8, "r²SCAN": 1.5, "PBEsol": 1.7, "LDA": 1.9, "HSE06": 1.7}], "agreement": {"margin": 0.15, "all methods": {"on_each_member's_sign": {"agree": 6, "disagree": 0}, "on_each_pair's_order": {"agree": 5, "disagree": 6, "too_close_to_tell": 4}}, "r²SCAN against r²SCAN+rVV10": {"on_each_member's_sign": {"agree": 6, "disagree": 0}, "on_each_pair's_order": {"agree": 9, "disagree": 0, "too_close_to_tell": 6}, "mean_difference": -0.35, "mean_absolute_difference_as_percent_of_the_mean_size": 15.8, "mean_absolute_difference_in_changes_between_members_as_percent_of_their_mean_size": 29.9}, "PBEsol against r²SCAN+rVV10": {"on_each_member's_sign": {"agree": 6, "disagree": 0}, "on_each_pair's_order": {"agree": 9, "disagree": 0, "too_close_to_tell": 6}, "mean_difference": -0.0333, "mean_absolute_difference_as_percent_of_the_mean_size": 7.5, "mean_absolute_difference_in_changes_between_members_as_percent_of_their_mean_size": 49.4}, "LDA against r²SCAN+rVV10": {"on_each_member's_sign": {"agree": 6, "disagree": 0}, "on_each_pair's_order": {"agree": 6, "disagree": 3, "too_close_to_tell": 6}, "mean_difference": 0.333, "mean_absolute_difference_as_percent_of_the_mean_size": 15.0, "mean_absolute_difference_in_changes_between_members_as_percent_of_their_mean_size": 85.7}, "HSE06 against r²SCAN+rVV10": {"on_each_member's_sign": {"agree": 6, "disagree": 0}, "on_each_pair's_order": {"agree": 8, "disagree": 2, "too_close_to_tell": 5}, "mean_difference": -0.233, "mean_absolute_difference_as_percent_of_the_mean_size": 10.5, "mean_absolute_difference_in_changes_between_members_as_percent_of_their_mean_size": 62.3}}}, {"quantity": "the wurtzite phase's C33, in GPa", "methods_and_checks": ["DFT, for one domain at 0 K, from structures that the learned potential PET-MAD proposed. Each functional has its own relaxations. Against measurements, the stiffness of stress-free cells in r²SCAN+rVV10 had errors of −2 to +5% (5 values) in GaN."], "members": [{"member": "Ti", "r²SCAN+rVV10": 309.0, "r²SCAN": 305.0, "PBEsol": 291.0, "LDA": 310.0, "HSE06": 309.0}, {"member": "Zr", "r²SCAN+rVV10": 294.0, "r²SCAN": 291.0, "PBEsol": 277.0, "LDA": 296.0, "HSE06": 294.0}, {"member": "Hf", "r²SCAN+rVV10": 297.0, "r²SCAN": 294.0, "PBEsol": 280.0, "LDA": 299.0, "HSE06": 296.0}, {"member": "Si", "r²SCAN+rVV10": 321.0, "r²SCAN": 318.0, "PBEsol": 304.0, "LDA": 327.0, "HSE06": 327.0}, {"member": "Ge", "note": "Its own record lists a doubt. The wurtzite phase's atoms moved further after its cell was relaxed, which leaves a stress of 0.3 GPa in LDA.", "r²SCAN+rVV10": 325.0, "r²SCAN": 321.0, "PBEsol": 303.0, "LDA": 325.0, "HSE06": 326.0}, {"member": "Sn", "r²SCAN+rVV10": 315.0, "r²SCAN": 310.0, "PBEsol": 297.0, "LDA": 318.0, "HSE06": 315.0}], "agreement": {"margin": 1.5, "all methods": {"on_each_member's_sign": {"agree": 6, "disagree": 0}, "on_each_pair's_order": {"agree": 14, "disagree": 1}}, "r²SCAN against r²SCAN+rVV10": {"on_each_member's_sign": {"agree": 6, "disagree": 0}, "on_each_pair's_order": {"agree": 15, "disagree": 0}, "mean_difference": -3.67, "mean_absolute_difference_as_percent_of_the_mean_size": 1.2, "mean_absolute_difference_in_changes_between_members_as_percent_of_their_mean_size": 6.0}, "PBEsol against r²SCAN+rVV10": {"on_each_member's_sign": {"agree": 6, "disagree": 0}, "on_each_pair's_order": {"agree": 14, "disagree": 0, "too_close_to_tell": 1}, "mean_difference": -18.2, "mean_absolute_difference_as_percent_of_the_mean_size": 5.9, "mean_absolute_difference_in_changes_between_members_as_percent_of_their_mean_size": 12.4}, "LDA against r²SCAN+rVV10": {"on_each_member's_sign": {"agree": 6, "disagree": 0}, "on_each_pair's_order": {"agree": 14, "disagree": 1}, "mean_difference": 2.33, "mean_absolute_difference_as_percent_of_the_mean_size": 0.8, "mean_absolute_difference_in_changes_between_members_as_percent_of_their_mean_size": 15.5}, "HSE06 against r²SCAN+rVV10": {"on_each_member's_sign": {"agree": 6, "disagree": 0}, "on_each_pair's_order": {"agree": 14, "disagree": 0, "too_close_to_tell": 1}, "mean_difference": 1.0, "mean_absolute_difference_as_percent_of_the_mean_size": 0.4, "mean_absolute_difference_in_changes_between_members_as_percent_of_their_mean_size": 16.3}}}]}